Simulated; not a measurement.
{"formula": "LaCrRuO6", "space_group": "P-1", "property": "phonon spectrum", "method": {"name": "harmonic phonons by finite displacements in r²SCAN+U", "program": "Our DFT code for the forces and phonopy 4.13 for the interpolation, with our own scripts for the force constants and sums", "known_error": "In our tests of r²SCAN, 11 of 136 crystals with a measured structure had an imaginary mode, and in 7 crystals whose lowest mode was at 20i to 73i cm⁻¹, VASP's lay within 9 cm⁻¹ of it."}, "notes": ["The force constants are from frozen waves at 8 distinct wavevectors, on a superlattice that is at least 10 Å across.", "The LO–TO splitting is from Born charges and ε∞ found by perturbation theory in our DFT code with PBEsol+U, on the crystal as relaxed in PBEsol+U, with a U of 2.8 eV on Cr and 3.5 eV on Ru, so the longitudinal modes and the highest frequency are less sure than the rest.", "The zone's boundary is listed only where a wave doubles the cell.", "The dispersion's lines are in the reciprocal axes of the conventional cell, and run from Γ up to the wave that doubles the primitive cell. A point with * is interpolated, which is least sure for the lowest branches, and can make a real mode imaginary. At ζ = 0 the longitudinal modes have their shift for that direction.", "A negative frequency is an imaginary one.", "Wavevectors q are in the reciprocal axes of the conventional cell.", "The remaining notes are on the crystal's structure and ground state.", "r²SCAN+U can choose the wrong magnetic order, or give one to a crystal that really has none.", "With a U, an order of the d orbitals can distort a crystal far more than it really does."], "caution": "Some of these results are doubtful; see the notes after them.", "values": {"has_imaginary_modes": true, "most_imaginary_frequency_cm-1": -14, "most_imaginary_at": "q = (1/2, 1/2, 0)", "highest_frequency_cm-1": 711, "optical_frequencies_at_gamma_cm-1": [84, 84, 85, 87, 112, 118, 120, 128, 172, 178, 187, 197, 206, 222, 230, 252, 283, 290, 296, 308, 312, 314, 324, 354, 358, 367, 371, 408, 428, 448, 462, 462, 475, 476, 484, 484, 487, 515, 529, 548, 562, 564, 568, 581, 584, 593, 630, 638, 686, 699, 711], "frequencies_at_zone_boundary_cm-1": {"q = (1/2, 1/2, 0)": [-14, 55, 62, 74, 87, 101, 109, 118, 128, 133, 150, 158, 211, 213, 223, 226, 230, 234, 250, 254, 266, 270, 291, 292, 301, 306, 342, 350, 353, 357, 430, 437, 441, 468, 471, 480, 493, 503, 505, 513, 535, 545, 545, 563, 576, 577, 579, 600, 602, 628, 656, 674, 677, 696], "q = (1/2, 0, 0)": [13, 61, 65, 80, 88, 95, 110, 113, 131, 134, 154, 167, 204, 208, 222, 223, 230, 231, 251, 266, 280, 288, 290, 292, 300, 303, 342, 348, 355, 359, 433, 438, 446, 455, 472, 476, 487, 501, 522, 529, 541, 550, 551, 568, 572, 578, 578, 597, 617, 626, 651, 670, 679, 689], "q = (0, 1/2, 0)": [22, 59, 64, 83, 87, 93, 112, 115, 128, 132, 154, 166, 202, 209, 213, 218, 226, 230, 257, 271, 275, 278, 280, 293, 294, 300, 338, 342, 366, 371, 425, 437, 437, 456, 473, 474, 492, 501, 520, 541, 545, 548, 553, 564, 572, 580, 588, 592, 613, 613, 649, 675, 679, 689], "q = (1/2, 0, 1/2)": [43, 60, 75, 76, 84, 86, 110, 111, 131, 133, 160, 162, 204, 209, 216, 222, 235, 236, 257, 259, 282, 284, 289, 291, 302, 303, 344, 348, 354, 359, 440, 441, 443, 446, 474, 475, 490, 499, 521, 527, 541, 548, 554, 561, 577, 579, 584, 594, 617, 628, 649, 665, 685, 686], "q = (0, 0, 1/2)": [46, 46, 49, 49, 85, 85, 104, 105, 110, 112, 169, 171, 182, 183, 206, 210, 214, 219, 278, 283, 302, 303, 308, 310, 316, 318, 354, 358, 370, 371, 419, 420, 457, 460, 468, 472, 479, 482, 484, 486, 518, 522, 554, 555, 575, 577, 583, 588, 634, 634, 687, 689, 705, 707], "q = (0, 1/2, 1/2)": [50, 58, 75, 77, 83, 84, 112, 112, 128, 130, 160, 161, 204, 208, 212, 218, 226, 237, 262, 264, 277, 278, 282, 286, 297, 300, 339, 340, 368, 369, 429, 432, 444, 448, 474, 474, 498, 498, 521, 536, 544, 545, 556, 563, 573, 574, 594, 595, 612, 613, 659, 662, 686, 686], "q = (1/2, 1/2, 1/2)": [51, 51, 72, 77, 81, 81, 113, 114, 131, 131, 152, 153, 212, 213, 218, 224, 232, 239, 253, 254, 269, 269, 289, 290, 302, 304, 345, 347, 355, 356, 434, 434, 450, 454, 472, 480, 496, 496, 510, 510, 544, 544, 552, 552, 576, 578, 579, 594, 609, 623, 668, 670, 684, 685]}, "dispersion_cm-1": {"(ζ, 0, 0)": {"ζ = 0": [0, 0, 0, 84, 84, 85, 87, 115, 120, 128, 131, 176, 185, 187, 197, 207, 222, 230, 252, 283, 290, 302, 312, 312, 314, 324, 355, 358, 367, 371, 428, 432, 458, 462, 473, 475, 481, 484, 487, 514, 529, 544, 550, 562, 567, 576, 584, 593, 630, 638, 642, 686, 699, 711], "ζ = 1/4*": [35, 60, 70, 83, 94, 96, 104, 107, 119, 127, 145, 170, 186, 187, 207, 210, 223, 231, 265, 269, 283, 285, 299, 310, 314, 324, 338, 349, 363, 366, 435, 443, 452, 455, 472, 475, 483, 493, 512, 524, 531, 547, 554, 561, 569, 576, 583, 597, 625, 631, 652, 670, 692, 693], "ζ = 1/2": [13, 61, 65, 80, 88, 95, 110, 113, 131, 134, 154, 167, 204, 208, 222, 223, 230, 231, 251, 266, 280, 288, 290, 292, 300, 303, 342, 348, 355, 359, 433, 438, 446, 455, 472, 476, 487, 501, 522, 529, 541, 550, 551, 568, 572, 578, 578, 597, 617, 626, 651, 670, 679, 689]}, "(0, ζ, 0)": {"ζ = 0": [0, 0, 0, 84, 84, 85, 87, 113, 120, 128, 133, 176, 185, 187, 197, 207, 222, 230, 252, 283, 290, 300, 311, 312, 314, 324, 355, 358, 368, 371, 428, 434, 450, 462, 473, 475, 481, 484, 487, 515, 529, 544, 558, 562, 564, 579, 584, 593, 630, 638, 642, 688, 699, 711], "ζ = 1/4*": [35, 54, 69, 84, 94, 96, 104, 113, 116, 124, 147, 171, 185, 186, 203, 213, 220, 235, 263, 268, 280, 283, 295, 305, 313, 320, 347, 349, 359, 366, 440, 441, 448, 451, 467, 470, 485, 494, 517, 530, 531, 541, 555, 564, 576, 580, 583, 595, 622, 623, 658, 670, 690, 694], "ζ = 1/2": [22, 59, 64, 83, 87, 93, 112, 115, 128, 132, 154, 166, 202, 209, 213, 218, 226, 230, 257, 271, 275, 278, 280, 293, 294, 300, 338, 342, 366, 371, 425, 437, 437, 456, 473, 474, 492, 501, 520, 541, 545, 548, 553, 564, 572, 580, 588, 592, 613, 613, 649, 675, 679, 689]}, "(0, 0, ζ)": {"ζ = 0": [0, 0, 0, 84, 84, 85, 87, 112, 119, 128, 156, 172, 178, 187, 197, 207, 222, 230, 281, 287, 290, 298, 309, 312, 314, 324, 355, 358, 369, 371, 411, 428, 455, 462, 465, 475, 477, 484, 484, 487, 515, 529, 549, 562, 566, 573, 584, 593, 630, 638, 683, 687, 699, 711], "ζ = 1/4*": [24, 25, 45, 68, 69, 97, 100, 110, 116, 117, 161, 174, 179, 186, 200, 209, 217, 226, 279, 285, 297, 299, 310, 312, 313, 322, 355, 358, 370, 371, 413, 426, 456, 461, 466, 474, 478, 483, 484, 486, 516, 525, 551, 559, 571, 575, 583, 591, 631, 637, 685, 688, 701, 710], "ζ = 1/2": [46, 46, 49, 49, 85, 85, 104, 105, 110, 112, 169, 171, 182, 183, 206, 210, 214, 219, 278, 283, 302, 303, 308, 310, 316, 318, 354, 358, 370, 371, 419, 420, 457, 460, 468, 472, 479, 482, 484, 486, 518, 522, 554, 555, 575, 577, 583, 588, 634, 634, 687, 689, 705, 707]}}, "density_of_states": {"bin_width_cm-1": 40, "percent_of_modes": [0, 6, 9, 4, 5, 8, 6, 8, 5, 3, 3, 8, 6, 8, 9, 4, 4, 4], "percent_imaginary": "<0.1"}, "mean_frequency_cm-1": null, "zero_point_energy_meV_per_atom": null, "vibrational_entropy_J_per_K_mol_atoms": null, "isochoric_heat_capacity_J_per_K_mol_atoms": null}, "structure": {"cell": {"a": 5.066, "b": 5.084, "c": 10.365, "alpha": 90.19, "beta": 90.73, "gamma": 119.14}, "sites": [["La", "1a", 0, 0, 0], ["La", "1b", 0, 0, 0.5], ["Cr", "2i", 0.3308, 0.6723, 0.2507], ["Ru", "2i", 0.3314, 0.6711, 0.7502], ["O", "2i", 0.0062, 0.3729, 0.3544], ["O", "2i", 0.0085, 0.6226, 0.147], ["O", "2i", 0.3673, 0.3684, 0.65], ["O", "2i", 0.3704, 0.3721, 0.1491], ["O", "2i", 0.3726, 0.0033, 0.8556], ["O", "2i", 0.3779, 0.9903, 0.3533]], "relaxed_in": "r²SCAN+U (U = 1 eV on Cr)", "starting_structure": "a calculated one from the Open Quantum Materials Database"}, "ground_state": {"method": "r²SCAN+U", "program": "our DFT code", "energy_above_hull_meV_per_atom": 31, "magnetic_order": "antiferromagnetic", "kind_of_order_is_decided_in_this_method": false}, "notes_on_the_results": {"notes": ["There are imaginary modes at 1 of the 8 wavevectors that were calculated. The lowest calculated mode is 14i cm⁻¹ at q = (1/2, 1/2, 0). It has 59% of its kinetic energy on La, 22% on O and 13% on Ru. La moves furthest. So the crystal would probably distort at 0 K, unless zero-point motion prevents it. Heat can make such a structure stable, which harmonic phonons can't show.", "The optical frequencies at Γ are without the shift of the longitudinal modes, which takes none above the highest.", "The sums over the modes don't count as values, since they need every mode to be real. With every imaginary mode taken as a real one of the same size, the sums over the zone give a mean frequency of 360 cm⁻¹, a zero-point energy of 66.9 meV per atom, and at 298 K an entropy of 19.7 and a heat capacity of 18.9 J/(K·mol of atoms). The lowest gap in the spectrum runs from 376 to 408 cm⁻¹.", "The forces are those of its calculated antiferromagnetic order at 0 K.", "Its d or f orbitals are ordered, and how its modes split depends on which of their states the search found.", "The remaining notes are on the crystal's structure and ground state.", "The crystal's structure is within 0.1 Å of space group C2/c.", "The crystal's relaxation began in space group P-31c with 18 atoms in the primitive cell, and didn't keep that symmetry.", "The magnetic order is undecided, since the states that were compared may fill their orbitals differently.", "The crystal has moments on Ru, which has no U, and in our tests on such compounds the gap in r²SCAN+U was typically a third of HSE06's.", "The ground state leaves out spin–orbit coupling, which is strong on Ru, and can change or remove the moments, and with them the order and any gap."]}, "run_times": {"this_property": ["Our DFT code, r²SCAN+U single point, 259 runs (spin-polarised): from 1.9 min (36 atoms, 128 k-points) to 25 min (72 atoms, 64 k-points) on 16 vCPUs, summing to 35 h.", "Our DFT code, PBEsol+U single point, 4 runs (36 atoms, spin-polarised): from 19 s (24 k-points) to 91 s (128 k-points) on 16 vCPUs (Intel Xeon), summing to 3.4 min.", "Our DFT code, PBEsol+U search for the lowest filling of the orbitals (36 atoms, 12 k-points, spin-polarised, light settings): 6.9 min on 4 vCPUs (Intel Xeon).", "Our DFT code, PBEsol+U relaxation (36 atoms, 54 k-points, spin-polarised, 9 steps): 2.2 min on 16 vCPUs (Intel Xeon).", "Our DFT code, PBEsol+U single point with band energies, 3 runs (36 atoms, 96 k-points, spin-polarised): from 62 s (bands at 15 k-points) to 4.9 min (bands at 185 k-points) on 16 vCPUs (Intel Xeon), summing to 7.7 min.", "Our DFT code, PBEsol+U DFPT permittivity and Born charges with their ground state (36 atoms, 96 k-points, further k-points of its own for the field's response, spin-polarised): 14 min on 16 vCPUs (Intel Xeon).", "phonopy, phonon spectrum and thermal properties from given force constants (18 atoms): 36 s on 4 vCPUs (Intel Xeon).", "phonopy, phonon density of states from given force constants (18 atoms): 11 s on 4 vCPUs (Intel Xeon).", "phonopy, phonon dispersion from given force constants (18 atoms): 1 s on 4 vCPUs (Intel Xeon).", "Together these used 566 vCPU-hours."]}}